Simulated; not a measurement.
{"formula": "MoN", "space_group": "P6_3mc", "property": "relaxed structure and ground state", "method": {"name": "BEEF-vdW", "program": "VASP 6.6.1", "in_general": "The crystal is relaxed with density functional theory in VASP, a plane-wave PAW code, using BEEF-vdW, a nonlocal van der Waals functional that was trained on molecules, solids and surfaces, with spin. DFT starts from a learned potential's guess (PET-MAD or PET-OMat) where that lies near the starting structure, and from the starting structure too where the guess goes far. A few collinear magnetic orders are tried wherever a moment survives, and the relaxation keeps the starting symmetry unless such an order lowers it. All this is at 0 K, for perfectly ordered crystals, without zero-point energy, spin–orbit coupling or a Hubbard U. VASP gives the energies, forces and stresses, and our own optimiser moves the atoms and the cell, with the stress corrected for the finite cutoff."}, "structure": {"cell": {"a": 5.759, "c": 5.676}, "sites": [["Mo", "2a", 0, 0, 0], ["Mo", "6c", 0.4879, 0.5121, 0.0077], ["N", "2b", "1/3", "2/3", 0.7355], ["N", "6c", 0.1665, 0.8335, 0.2626]], "relaxed_in": "BEEF-vdW", "starting_structure": "a measured one from the Crystallography Open Database", "before_relaxation": {"space_group": "P6_3mc", "cell": {"a": 5.737, "c": 5.619}, "sites": [["Mo", "2a", 0, 0, 0], ["Mo", "6c", 0.4885, 0.5115, 0], ["N", "2b", "1/3", "2/3", 0.73], ["N", "6c", 0.1676, 0.8324, 0.2575]]}}, "values": {"volume_Å3_per_atom": 10.19, "density_g_per_cm3": 8.96, "formation_energy_eV_per_atom": -0.319, "band_gap_eV": 0.0, "magnetic_order": "none"}, "measured": ["Measured at an unlisted temperature: a = 5.737 Å and c = 5.619 Å (Bull et al., Journal of Solid State Chemistry 177, 1488, 2004; COD 1532798). The relaxed volume is 1.8% larger. In the measured cell, the relaxed fractional coordinates put every atom within 0.04 Å of its measured place."], "notes_on_the_results": {"notes": ["Relaxed MoN: space group P6_3mc, 16 atoms in the primitive cell, 10.19 Å³ per atom, 8.96 g/cm³", "Neighbours: Mo1 has 6 N (3 at 2.14 and 3 at 2.23 Å) and 8 Mo (2 at 2.84 and 6 at 2.88 Å) [MoN₆ octahedron, angles 80 to 98°]. Mo2 has 6 N at 2.16 to 2.22 Å and 8 Mo at 2.67 to 3.09 Å [MoN₆ octahedron, angles 81 to 104°]. N1 has 6 Mo (3 at 2.18 and 3 at 2.20 Å). N2 has 6 Mo at 2.14 to 2.23 Å.", "Formation energy: −0.319 eV per atom, from bcc Mo (space group Im-3m) and N₂ molecules.", "Magnetism: no moments. No lower state came from starting with parallel spins.", "Band gap (BEEF-vdW): none, so it is a metal. The density of states at the Fermi level, averaged over about 0.1 eV, is 0.38 per eV per atom."]}, "run_times": {"this_calculation": ["VASP, BEEF-vdW single point, 3 runs (16 atoms, light settings): from 91 s (4×4×4 k-mesh, spin-polarised) to 2.1 min (6×6×6 k-mesh, spin-polarised) on 32 vCPUs (AMD EPYC), summing to 5.1 min.", "The learned potential PET-OMat, finite-difference Hessian to precondition DFT's relaxation, 2 runs (16 atoms): 9 to 10 s each on 4 vCPUs (Intel Xeon).", "VASP, BEEF-vdW relaxation, 2 runs (16 atoms): 3.5 min (7×7×7 k-mesh, 4 steps) and 8.0 min (150 k-points, 7 steps) on 32 vCPUs.", "VASP, BEEF-vdW single point with band energies (16 atoms, 7×7×7 k-mesh, bands at 84 k-points): 3.3 min on 32 vCPUs (AMD EPYC).", "Together these used 11 vCPU-hours."]}}